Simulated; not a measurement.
{"molecule": "Ni(allyl)", "what": "How (allyl)nickel ionises, takes up an electron and breaks into ions, in the gas", "formula": "C3H5Ni", "ligands": {"allyl": "allyl"}, "about": "Each species is calculated as one molecule in vacuum, in its lowest form found. Molecules are chosen to fill series, and some have never been made.", "series": ["The ions of M(allyl), in the gas", "The ions of NiX, in the gas", "Ions by the loss of allyl from M(allyl), in the gas", "Ions by the loss of X from NiX, in the gas"], "method": {"program": "PySCF 2.15.1, with density fitting. Our own code converges most of its orbitals, by direct minimisation, moves the atoms, and does some of its sums in a faster order.", "structures": "Relaxed in ωB97X-D3(BJ) and def2-TZVP (def2-SVP on C and H past 12 atoms), with core potentials beyond Kr, and with diffuse s and p functions for an anion. Differences of its forces gave the harmonic vibrations. Hirshfeld's charges and spins rest on spherical, spin-restricted Hartree–Fock atoms in their ground configurations, with fractional fillings.", "search": "A neutral's shapes, conformers and spins were searched with the learned potential OrbMol-v2, and then with DFT. Each ion was relaxed in its likely spins, first in def2-SVP, from the neutral's structure, from forms that the potential proposed and, with up to 8 atoms, from stretched and bent ones. It's the lowest form that any start reached, even if its bonds changed. Other isomers weren't searched for, and may lie lower.", "energies": "Differences of single points on those structures, with all electrons and scalar relativity (X2C), in x2c-TZVPPall with diffuse s, p and d functions (on H, x2c-TZVPall with a diffuse s). Each electronic state is the lowest found in ωB97X-D3(BJ), and the other methods start from it. Open shells are unrestricted, and so is a singlet where that was found to lower it. The main method is ωB97M-V, whose VV10 term is added after convergence, and B2GP-PLYP is a double hybrid. Each species has the spin that is lowest in ωB97M-V, unless all three other functionals put another lower. PBE0, and r²SCAN more so, tend to spread a hole or an extra electron too widely, which makes such ions too stable. An anion counts only if it holds its electron, in ωB97M-V and at its own structure, since the energy of one that doesn't depends on the basis.", "CCSD(T)": "On BHandHLYP's determinant of the same state, in x2c-QZVPPall with diffuse s to f functions (on H, x2c-TZVPPall with diffuse s and p). The empty orbitals are cut to the natural ones with fillings over about 10⁻⁴, and MP2 adds the rest. The valence is correlated, with the outer core of groups 1 to 12 and the filled d shell of groups 13 and 14. It isn't extrapolated to a complete basis.", "shared_terms": "Every method's value includes the same spin–orbit shift, from two-component X2C with Boettger's screening, in a split-valence basis, with 30% exact and 70% non-collinear Slater exchange, whose spin part is scaled where a transition metal's spin would otherwise change. In tests that scaling itself lowered a state by up to 0.14 eV (2% of an ionisation energy), and which states had it isn't recorded. The shift can also miss much of a degenerate level's lowering, which matters most in small radicals of heavy metals. Adiabatic values and thresholds are for 0 K, with the same unscaled zero-point energies. Vertical ones have none. An affinity is positive where the anion lies below the neutral.", "neutrals_whose_search_was_refined_in_PBE0-D3(BJ)_in_dft": ["Ni(allyl)", "allyl"]}, "checks_against_measurements": ["On 24 measured vertical ionisation energies of transition metals' compounds (d⁰ and d¹⁰ halides and oxides, metallocenes and two carbonyls), ωB97M-V is off by a mean of 0.22 eV (2.3%), which passes the limit of 5% that was set beforehand, as do its trends. It had no case like this one, so this counts as unchecked.", "On 23 measured adiabatic ionisation energies of transition metals' compounds (small oxides, carbonyls, Cp compounds and three monofluorides), ωB97M-V is off by a mean of 0.22 eV (2.9%), which passes the limit of 5% that was set beforehand, as do its trends. It had no case like this one, so this counts as unchecked.", "On 36 measured adiabatic electron affinities of transition metals' compounds (mostly oxides and carbonyls, with only two halides), ωB97M-V is off by a mean of 0.20 eV (9.8%), which passes the limit of 12% that was set beforehand, as do its trends. It had no case like this one, so this counts as unchecked.", "On 14 measured vertical detachment energies (two thirds of them of metal halides' closed-shell anions), ωB97M-V is off by a mean of 0.13 eV (2.7%), but that is too few to judge. It gave no value for 1 more. Its mean signed error is -2.0%, and its largest is 0.22 eV. Its differences between related molecules are 17% off, and 5 of the 5 that are clearly not zero have the right sign. The other methods' mean errors are PBE0-D3(BJ) 11.1% on 14, r²SCAN-D4 15.0% on 14, B2GP-PLYP-D3(BJ) 5.4% on 14, CCSD(T) 1.2% on 14.", "On 16 measured thresholds of dissociative ionisation (of halomethanes, three hydrides and three carbonyls), ωB97M-V is off by a mean of 0.25 eV (2.1%), which passes the limit of 3% that was set beforehand, as do its trends. It had no case like this one, so this counts as unchecked.", "Vertical affinities and the other thresholds have no check of their own."], "check_of_the_search": "120 of these molecules, of up to 25 atoms, were drawn at random and calculated again from other starts, with twice the search. Of 63 main-group ones, 59 kept their ionisation energies and adiabatic affinity within 0.05 eV (about 0.5% of an ionisation energy), and in 1 a value changed by over 0.2 eV or only one search found the ion. Of 57 with a transition metal, 54 kept their ionisation energies and adiabatic affinity within 0.05 eV (about 0.5% of an ionisation energy), and in none a value changed by over 0.2 eV or only one search found the ion.", "check_in_a_second_code": "Psi4 1.11 repeated ωB97M-V's single points for 56 small molecules drawn at random, from its own first guess and with no search for the electronic state. Of 99 adiabatic ionisation energies and affinities, 88 agree within 0.02 eV (about 0.2% of an ionisation energy, or 1% of an affinity), and 9 differ by over 0.1 eV. In 8 of those Psi4's total energies are the higher, as they would be if it stopped in a higher state. The median difference is 0.3 meV. ", "doubts": ["Some of these results are doubtful; see the notes after them."], "ionisation": {"vertical_ionisation_energy": {"eV": {"ωB97M-V": 6.87, "PBE0-D3(BJ)": 6.87, "r²SCAN-D4": 6.82, "B2GP-PLYP-D3(BJ)": 6.99, "CCSD(T)": 6.78}, "agreement": "They agree on its sign, and span 0.21 eV (3% of ωB97M-V's).", "of_which_eV": {"spin–orbit": 0.0}}, "adiabatic_ionisation_energy": {"eV": {"ωB97M-V": 6.73, "PBE0-D3(BJ)": 6.76, "r²SCAN-D4": 6.62, "B2GP-PLYP-D3(BJ)": 6.29, "CCSD(T)": 6.39}, "agreement": "They agree on its sign, and span 0.47 eV (7% of ωB97M-V's).", "of_which_eV": {"zero-point": 0.06, "spin–orbit": 0.0}}, "the_ion's_relaxation_from_the_neutral's_structure_in_ωB97M-V_eV": -0.2, "the_orbital_that_is_emptied_in_ωB97M-V": {"percent_on": {"C 2p": 76, "Ni 3d": 17, "beyond the free atoms' filled and partly filled shells": 5}, "rms_radius_Å": 1.8, "note": "One of the two states is a broken-symmetry singlet, which can make this orbital too local.", "without_that_electron_it_is_a": "singlet"}}, "attachment": {"vertical_electron_affinity": {"eV": {"ωB97M-V": 0.5, "PBE0-D3(BJ)": 0.66, "r²SCAN-D4": 0.8, "B2GP-PLYP-D3(BJ)": 0.67, "CCSD(T)": 0.71}, "agreement": "They agree on its sign, and span 0.30 eV (60% of ωB97M-V's).", "of_which_eV": {"spin–orbit": 0.0}}, "adiabatic_electron_affinity": {"eV": {"ωB97M-V": 0.56, "PBE0-D3(BJ)": 0.7, "r²SCAN-D4": 0.79, "B2GP-PLYP-D3(BJ)": 0.69, "CCSD(T)": 0.7}, "agreement": "They agree on its sign, and span 0.23 eV (41% of ωB97M-V's).", "of_which_eV": {"zero-point": 0.03, "spin–orbit": 0.0}}, "anion's_vertical_detachment_energy": {"eV": {"ωB97M-V": 0.59, "PBE0-D3(BJ)": 0.76, "r²SCAN-D4": 0.89, "B2GP-PLYP-D3(BJ)": 0.76, "CCSD(T)": 0.8}, "agreement": "They agree on its sign, and span 0.30 eV (51% of ωB97M-V's).", "of_which_eV": {"spin–orbit": 0.0}}, "the_ion's_relaxation_from_the_neutral's_structure_in_ωB97M-V_eV": -0.03, "the_extra_electron's_orbital_in_the_relaxed_anion_in_ωB97M-V": {"percent_on": {"Ni 4s": 65, "C 2p": 5, "beyond the free atoms' filled and partly filled shells": 26}, "rms_radius_Å": 2.5, "without_that_electron_it_is_a": "doublet"}}, "breaking": {"a_threshold_is": "The least energy that an electron has to bring, for two parts at rest in their lowest forms. An ion can appear later than that, since no barrier or rate of breaking is calculated, and attachment happens only at the molecule's resonances, which aren't calculated either. A negative threshold means that the step gives out energy. To break a bond into neutrals or an ion pair, an electron usually has to excite the molecule first, which can take several eV more than the energy given. Only the breaks that are listed were calculated, and another, such as one within a ligand or the loss of H2 or HX, may need less.", "breaks": [{"parts": [{"species": "Ni", "name": "nickel atom", "spins": {"Ni": "triplet", "Ni⁺": "doublet", "Ni⁻": "doublet"}, "in_ωB97M-V_eV": {"adiabatic ionisation energy": 7.5, "adiabatic electron affinity": 1.06}}, {"species": "allyl", "name": "allyl radical", "spins": {"allyl": "doublet", "allyl⁺": "singlet", "allyl⁻": "singlet"}, "in_ωB97M-V_eV": {"adiabatic ionisation energy": 8.01, "adiabatic electron affinity": 0.49}}], "thresholds": [{"bond dissociation energy at 0 K": "Ni(allyl) → Ni + allyl", "eV": {"ωB97M-V": 2.01, "PBE0-D3(BJ)": 1.84, "r²SCAN-D4": 2.06, "B2GP-PLYP-D3(BJ)": 1.92, "CCSD(T)": 2.31}, "agreement": "They agree on its sign, and span 0.47 eV (23% of ωB97M-V's).", "of_which_eV": {"zero-point": -0.07, "spin–orbit": -0.02}}, {"dissociative ionisation": "e⁻ + Ni(allyl) → Ni⁺ + allyl + 2 e⁻", "eV": {"ωB97M-V": 9.51, "PBE0-D3(BJ)": 9.67, "r²SCAN-D4": 10.34, "B2GP-PLYP-D3(BJ)": 9.56, "CCSD(T)": 9.9}, "agreement": "They agree on its sign, and span 0.83 eV (9% of ωB97M-V's).", "of_which_eV": {"zero-point": -0.07, "spin–orbit": -0.04}, "dissociation_energy_of_Ni(allyl)⁺_into_these_in_ωB97M-V_eV": 2.78}, {"dissociative ionisation": "e⁻ + Ni(allyl) → Ni + allyl⁺ + 2 e⁻", "eV": {"ωB97M-V": 10.02, "PBE0-D3(BJ)": 10.03, "r²SCAN-D4": 10.36, "B2GP-PLYP-D3(BJ)": 9.89, "CCSD(T)": 10.4}, "agreement": "They agree on its sign, and span 0.51 eV (5% of ωB97M-V's).", "of_which_eV": {"zero-point": -0.01, "spin–orbit": -0.02}, "dissociation_energy_of_Ni(allyl)⁺_into_these_in_ωB97M-V_eV": 3.29}, {"dissociative attachment": "e⁻ + Ni(allyl) → Ni⁻ + allyl", "eV": {"ωB97M-V": 0.95, "PBE0-D3(BJ)": 0.84, "r²SCAN-D4": 1.08, "B2GP-PLYP-D3(BJ)": 0.92, "CCSD(T)": 1.13}, "agreement": "They agree on its sign, and span 0.29 eV (31% of ωB97M-V's).", "of_which_eV": {"zero-point": -0.07, "spin–orbit": -0.03}, "dissociation_energy_of_Ni(allyl)⁻_into_these_in_ωB97M-V_eV": 1.51}, {"dissociative attachment": "e⁻ + Ni(allyl) → Ni + allyl⁻", "eV": {"ωB97M-V": 1.52, "PBE0-D3(BJ)": 1.44, "r²SCAN-D4": 1.72, "B2GP-PLYP-D3(BJ)": 1.45, "CCSD(T)": 1.84}, "agreement": "They agree on its sign, and span 0.40 eV (26% of ωB97M-V's).", "of_which_eV": {"zero-point": -0.15, "spin–orbit": -0.02}, "dissociation_energy_of_Ni(allyl)⁻_into_these_in_ωB97M-V_eV": 2.08}, {"ion pair": "e⁻ + Ni(allyl) → Ni⁻ + allyl⁺ + e⁻", "eV": {"ωB97M-V": 8.96, "PBE0-D3(BJ)": 9.02, "r²SCAN-D4": 9.38, "B2GP-PLYP-D3(BJ)": 8.89, "CCSD(T)": 9.22}, "agreement": "They agree on its sign, and span 0.49 eV (5% of ωB97M-V's).", "of_which_eV": {"zero-point": -0.01, "spin–orbit": -0.03}}]}], "notes": ["In ωB97M-V the lowest dissociative ionisation here is e⁻ + Ni(allyl) → Ni⁺ + allyl + 2 e⁻, at 9.51 eV. It's the lowest in the other methods too.", "In ωB97M-V the lowest dissociative attachment here is e⁻ + Ni(allyl) → Ni⁻ + allyl, at 0.95 eV. It's the lowest in the other methods too."]}, "structures": [{"species": "Ni(allyl)", "spin": "doublet", "⟨S²⟩_in_ωB97M-V": 0.76, "in_ωB97X-D3(BJ)": {"parts": [{"part": "Ni", "count": 1, "Hirshfeld_charge_e": 0.25, "Hirshfeld_spin": 0.84}, {"part": "allyl", "count": 1, "distances_Å": {"Ni–C": [1.948, 2.052, 2.052]}, "Hirshfeld_charge_e": -0.25, "Hirshfeld_spin": 0.15}], "zero_point_energy_eV": 1.881, "atoms_Å": "Ni 0.000 0.000 0.000; C 0.111 -0.973 1.803; C -1.207 -0.685 1.367; C -1.723 -1.109 0.117; H 0.564 -1.927 1.537; H 0.453 -0.544 2.738; H -1.763 0.079 1.910; H -2.713 -0.778 -0.174; H -1.418 -2.073 -0.286"}}, {"species": "Ni(allyl)⁺", "spin": "singlet", "spins_relaxed": ["singlet", "triplet"], "electronic_energies_of_other_low_spins_over_this_one_eV": {"triplet": {"ωB97M-V": 0.46, "PBE0-D3(BJ)": 0.4, "r²SCAN-D4": 0.74, "B2GP-PLYP-D3(BJ)": 0.9}}, "starts_relaxed": {"by the learned potential": 32, "by DFT": 4}, "in_ωB97X-D3(BJ)": {"parts": [{"part": "Ni", "count": 1, "Hirshfeld_charge_e": 0.53}, {"part": "allyl", "count": 1, "distances_Å": {"Ni–C": [1.965, 1.965, 1.988]}, "Hirshfeld_charge_e": 0.46}], "zero_point_energy_eV": 1.937, "atoms_Å": "Ni 0.000 0.000 0.000; C 0.070 -0.937 1.726; C -1.262 -0.623 1.404; C -1.656 -1.051 0.124; H 0.497 -1.891 1.417; H 0.571 -0.425 2.542; H -1.814 0.139 1.945; H -2.540 -0.630 -0.345; H -1.312 -2.010 -0.262"}}, {"species": "Ni(allyl)⁻", "spin": "triplet", "⟨S²⟩_in_ωB97M-V": 2.01, "spins_relaxed": ["singlet", "triplet"], "electronic_energies_of_other_low_spins_over_this_one_eV": {"singlet": {"ωB97M-V": 0.11, "PBE0-D3(BJ)": 0.17, "r²SCAN-D4": 0.22, "B2GP-PLYP-D3(BJ)": 0.18, "note": "This is a mixture of spins (⟨S²⟩ is 1.01 in ωB97M-V), so the pure singlet's gap may differ much. It's probably about twice as large."}}, "starts_relaxed": {"by the learned potential": 28, "by DFT": 4}, "in_ωB97X-D3(BJ)": {"parts": [{"part": "Ni", "count": 1, "Hirshfeld_charge_e": -0.41, "Hirshfeld_spin": 1.77}, {"part": "allyl", "count": 1, "distances_Å": {"Ni–C": [2.004, 2.139, 2.139]}, "Hirshfeld_charge_e": -0.59, "Hirshfeld_spin": 0.23}], "zero_point_energy_eV": 1.848, "atoms_Å": "Ni 0.000 0.000 0.000; C -0.135 2.039 -0.634; C -0.576 1.794 0.684; C -1.625 0.922 1.043; H -0.831 1.971 -1.467; H 0.726 2.681 -0.789; H 0.073 2.139 1.490; H -2.456 0.752 0.362; H -1.836 0.759 2.095"}}], "notes_on_the_results": {"doubts": ["ωB97M-V is 0.39 eV from CCSD(T) for e⁻ + Ni(allyl) → Ni⁺ + allyl + 2 e⁻ (and over 0.35 eV for 1 more threshold), so the main value is unsure.", "CCSD(T) is unsure, since its triples move it by 0.67 eV for e⁻ + Ni(allyl) → Ni⁺ + allyl + 2 e⁻.", "In r²SCAN-D4, Ni slid away from the electronic state that it started in.", "In ωB97M-V, Ni(allyl)⁺ at the neutral's structure is a mixture of spins (⟨S²⟩ is 0.35, against 0.00 for a pure singlet), and no energy is corrected for that."]}, "run_times": ["ωB97X-D3(BJ) relaxations of a neutral species, with its vibrations, and its single points in four functionals and with spin–orbit coupling, and its ions at that structure, its Hartree–Fock orbitals and its dipole in small fields, in PySCF, 3 runs (1 to 9 atoms): 98 to 910 s each on 4 vCPUs (AMD EPYC).", "CCSD(T) in a quadruple-zeta basis, in PySCF, 6 runs (9 atoms): 228 to 1,879 s each on 16 vCPUs (AMD EPYC, Intel Xeon).", "search over the ions' shapes, conformers and spins, with the learned potential OrbMol-v2, 2 runs (8 to 9 atoms): 34 to 38 s each on 4 vCPUs (AMD EPYC).", "ωB97X-D3(BJ) relaxations of a cation, with its vibrations, and its single points in four functionals and with spin–orbit coupling, in PySCF, 3 runs (1 to 9 atoms): 45 to 651 s each on 4 vCPUs (AMD EPYC).", "ωB97X-D3(BJ) relaxations of an anion, with its vibrations, and its single points in four functionals and with spin–orbit coupling, in PySCF, 3 runs (1 to 9 atoms): 99 to 1,134 s each on 4 vCPUs (AMD EPYC).", "CCSD(T) in a quadruple-zeta basis, in PySCF, 6 runs (1 to 8 atoms): 16 to 119 s each on 4 vCPUs (AMD EPYC).", "a repeat of two charges' ωB97M-V single points, for the orbital between them, in PySCF (9 atoms): 91 s on 4 vCPUs (Intel Xeon)."]}